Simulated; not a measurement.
{"formula": "TiTa4", "space_group": "R-3m", "property": "magnetic ground state among collinear orders", "method": {"name": "r²SCAN", "program": "dft", "known_error": "On metals with no moment on V to Ni or in an f shell in our tests, it told rightly whether a magnet has a net moment or is an antiferromagnet in 4 of 7, gave moments to 7 of 18 that have no magnetic order, and made weak magnets' moments several times too large. Its competing phases and elements may have used any of our builds. Put on one zero, their energies agreed within 0.13 meV per atom in nine of ten, but about one magnetic run in fifty ended in another state."}, "notes": ["The moments are spins alone, and a site's is that within a sphere whose radius is about 0.4 of its atom's shortest bond.", "A label such as Ta1 counts that element's sites, in the structure's order.", "The values with spin–orbit coupling rest on a further run, with no atom moved and the spins started along c. All the others leave it out.", "The polarisation is averaged over about 0.1 eV."], "caution": "Some of these results are doubtful; see the notes after them.", "structure": {"cell": {"a": 4.659, "c": 14.246}, "sites": [["Ti", "3a", 0, 0, 0], ["Ta", "6c", 0, 0, 0.2015], ["Ta", "6c", 0, 0, 0.3993]], "relaxed_in": "r²SCAN", "starting_structure": "a calculated one from the Alexandria database"}, "values": {"magnetic_order": "ferromagnetic", "kind_of_order_is_decided_in_this_method": false, "net_moment_μB_per_formula_unit": 0.49, "magnetisation_T": 0.063, "site_moments_μB": {"Ti": 0.33, "Ta1": -0.06, "Ta2": 0.07}, "spin_polarisation_at_fermi_level_percent": 4, "with_spin_orbit": {"sizes_of_spin_moments_μB": {"Ti": 0.31}, "net_spin_moment_μB_per_formula_unit": 0.45}, "without_it_on_the_same_k_points": {"sizes_of_spin_moments_μB": {"Ti": 0.37}, "net_spin_moment_μB_per_formula_unit": 0.58}, "list_of_orders": [{"order": "parallel spins", "energy_meV_per_magnetic_atom": 0}, {"order": "no moments", "energy_meV_per_magnetic_atom": 0.7}]}, "ground_state": {"method": "r²SCAN", "program": "dft", "energy_above_hull_meV_per_atom": 53}, "notes_on_the_results": {"notes": ["By their coarse meshes of k-points, the list's energies can be several meV off.", "The magnetic order is undecided, since the lowest states are too close to rank with confidence. One of them has no moments, and the values are for another. DFT often gives a metal weak moments that the real one lacks, so this one's may not be real.", "This is the lowest state found from five collinear starts. The list's distances and energies, per Ti, are from rougher runs with fewer k-points, on the structure relaxed from parallel spins. With the two compared states relaxed and with the full k-points, the best other state lies 2.7 meV per Ti higher."]}}